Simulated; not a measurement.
{"formula": "Y2Si", "space_group": "C2/m", "property": "relaxed structure and formation energy", "method": {"name": "r²SCAN", "program": "dft", "known_error": "On alloys and other crystals with few anions or none in our tests, it missed measured formation enthalpies by 0.05 eV per atom and volumes by 1.5% on average. Its competing phases and elements may have used any of our builds. Put on one zero, their energies agreed within 0.13 meV per atom in nine of ten, but about one magnetic run in fifty ended in another state."}, "notes": ["A learned potential took the relaxation's first steps, and DFT finished it. No distortion of lower symmetry was looked for, except any that an order of spins or orbitals brings, so the crystal may be unstable against one.", "The hull is built from a list of measured and predicted phases of these elements, in the same method. Most of those were relaxed by a learned potential and then loosely by DFT, which in a few left the potential's cell as it was.", "In our tests the cohesive energies of 22 transition metals missed by 0.4 eV per atom on average, and a compound carries its elements' errors in proportion.", "The states at the Fermi level are averaged over about 0.1 eV.", "A label such as Y1 counts that element's sites, in the structure's order.", "The formation energy is relative to hcp Y (ferromagnetic in r²SCAN, unlike the real metal; the moments lower that metal by about 40 meV per Y atom) and diamond Si.", "Our list of phases has no other structure of this formula, so none was compared."], "caution": "Some of these results are doubtful; see the notes after them.", "structure": {"cell": {"a": 11.248, "b": 4.177, "c": 8.12, "beta": 125.82}, "sites": [["Y", "4i", 0.0803, 0, 0.3566], ["Y", "4i", 0.3256, 0, 0.9255], ["Si", "4i", 0.3746, 0, 0.3444]], "relaxed_in": "r²SCAN", "before_relaxation": {"source": "a calculated one from the Alexandria database", "space_group": "C2/m", "cell": {"a": 11.218, "b": 4.168, "c": 8.111, "beta": 125.67}, "sites": [["Y", "4i", 0.0855, 0, 0.3636], ["Y", "4i", 0.3261, 0, 0.9231], ["Si", "4i", 0.3772, 0, 0.3411]]}}, "values": {"formation_energy_eV_per_atom": -0.597, "energy_above_hull_meV_per_atom": 100, "cohesive_energy_eV_per_atom": 4.9, "band_gap_eV": 0.0, "states_at_fermi_level_per_eV_per_atom": 0.32, "unenhanced_sommerfeld_coefficient_mJ_per_K2_per_mol_of_atoms": 0.75, "density_g_per_cm3": 4.42, "volume_Å3_per_atom": 25.78, "magnetic_order": "antiferromagnetic", "kind_of_order_is_decided_in_this_method": true, "net_moment_μB_per_formula_unit": 0.0, "dimensions_of_bonding": 3, "is_polar": false, "nearest_neighbours_Å": {"Si–Si": 2.45, "Y–Si": 2.91}, "neighbours": {"Y1": "5 Si (2 at 3.01, 2 at 3.07 and 1 at 3.37 Å) and 9 Y at 3.62 to 3.75 Å", "Y2": "3 Si (2 at 2.91 and 1 at 3.11 Å) and 9 Y at 3.34 to 3.75 Å", "Si": "1 Si at 2.45 Å and 8 Y at 2.91 to 3.37 Å"}, "lowest_mixture_of_other_formulas": [{"formula": "Y5Si3", "space_group": "P6_3/mcm", "share_of_atoms": 0.889, "formation_energy_eV_per_atom": -0.784, "structure_is_from": "the Materials Project"}, {"formula": "Y", "share_of_atoms": 0.111}], "energy_above_that_mixture_meV_per_atom": 100}, "notes_on_the_results": {"notes": ["Only some starts reach its moments, and DFT often gives such a metal moments that the real one lacks, so this one's may not be real."]}, "run_times": {"relaxation_and_ground_state": ["The learned potential PET-MAD, first guess at the structure, which DFT may not use (6 atoms): 16 s on 4 vCPUs (AMD EPYC).", "r²SCAN single point, 12 runs (6 atoms): from 7 s (300 k-points, light settings) to 26 s (300 k-points, spin-polarised, light settings) on 4 vCPUs (AMD EPYC), summing to 3.8 min.", "r²SCAN single point, 22 runs (spin-polarised): from 8 s (12 atoms, 160 k-points, light settings) to 34 s (6 atoms, 576 k-points) on 16 vCPUs (AMD EPYC), summing to 6.1 min.", "r²SCAN relaxation, 3 runs (6 atoms, 240 k-points): from 9 s (7 steps) to 26 s (spin-polarised, 6 steps) on 16 vCPUs (AMD EPYC), summing to 53 s.", "r²SCAN single point with band energies (6 atoms, 576 k-points, bands at 377 k-points, spin-polarised): 40 s on 16 vCPUs (AMD EPYC).", "Together these used 2.3 vCPU-hours."]}}